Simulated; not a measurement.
{"formula": "Cu2WSe4", "space_group": "I-42m", "property": "Pockels effect", "method": {"name": "r²SCAN perturbation theory for χ⁽²⁾, the Raman tensors and the Born charges, and r²SCAN+rVV10 finite displacements for the vibrations at Γ, in a clamped cell at 0 K and at low optical frequency", "program": "The DFT code, with our own scripts for combining those by Veithen, Gonze and Ghosez's formula", "known_error": "In our tests on three crystals whose gaps in r²SCAN are under 1.5 eV, CdSe's r was 0.9 times the measured one, GaAs's 1.4 times, and CuCl's had the wrong sign."}, "notes": ["r is in Voigt's notation, with x, y and z along a, b and c. Symmetry gives the entries that aren't listed, and all change sign in the inverted crystal.", "Each largest value is over all polarisations of the light and directions of the field. The field's sense, which isn't given, is the one that makes r positive, and its parts' signs follow that.", "A field E changes the refractive index n by −n³rE/2.", "Copper's filled 3d levels lie too high in r²SCAN, which often makes the gap far too narrow, so the electrons' response may be several times too large.", "The values leave out spin–orbit coupling.", "The remaining notes are on the crystal's structure and ground state.", "r²SCAN+rVV10 puts Cu's and Ag's filled d levels too high, so such a compound's gap is typically 0.6 to 1.1 eV too narrow, and can close."], "structure": {"cell": {"a": 5.517, "c": 10.797}, "sites": [["Cu", "4c", 0, 0.5, 0], ["W", "2a", 0, 0, 0], ["Se", "8i", 0.2433, 0.2433, 0.1305]], "relaxed_in": "r²SCAN+rVV10", "starting_structure": "a calculated one from the Materials Project"}, "values": {"largest_r_pm_per_V": 3.81, "largest_n3r_pm_per_V": 72.0, "largest_n3r_over_the_permittivity_along_the_field_pm_per_V": 9.62, "of_the_largest_r": {"light_polarised": "at θ = 49° from z and φ = 45° from x", "field": "at θ = 69° from z and φ = 45° from x", "electrons_part_pm_per_V": 4.17, "ions_part_pm_per_V": -0.36, "clamped_permittivity_along_the_field": 8.06, "vibrations_that_give_most": [{"frequency_cm-1": 146, "part_pm_per_V": -0.22, "kinetic_energy": "57% on Se, 30% on W and 14% on Cu"}, {"frequency_cm-1": 301, "part_pm_per_V": -0.2, "kinetic_energy": "56% on Se and 36% on W"}, {"frequency_cm-1": 77, "part_pm_per_V": 0.1, "kinetic_energy": "66% on Se and 32% on Cu"}]}, "of_the_largest_n3r": {"light_polarised": "at θ = 57° from z and φ = 45° from x", "field": "at θ = 62° from z and φ = 45° from x", "refractive_index": 2.691, "r_pm_per_V": 3.7, "electrons_part_pm_per_V": 4.08, "ions_part_pm_per_V": -0.39, "vibrations_that_give_most": [{"frequency_cm-1": 146, "part_pm_per_V": -0.19, "kinetic_energy": "57% on Se, 30% on W and 14% on Cu"}, {"frequency_cm-1": 301, "part_pm_per_V": -0.18, "kinetic_energy": "56% on Se and 36% on W"}]}, "of_the_largest_n3r_over_the_permittivity": {"light_polarised": "at θ = 64° from z and φ = 45° from x", "field": "at θ = 38° from z and φ = 45° from x", "refractive_index": 2.732, "r_pm_per_V": 3.31, "electrons_part_pm_per_V": 3.74, "ions_part_pm_per_V": -0.43, "clamped_permittivity_along_the_field": 7.02, "vibrations_that_give_most": [{"frequency_cm-1": 92, "part_pm_per_V": -0.27, "kinetic_energy": "59% on Se and 31% on W"}, {"frequency_cm-1": 146, "part_pm_per_V": -0.12, "kinetic_energy": "57% on Se, 30% on W and 14% on Cu"}]}, "r_pm_per_V": {"r41": -3.58, "r63": -2.45}, "electrons_parts_pm_per_V": {"r41": -3.87, "r63": -2.91}, "ions_parts_pm_per_V": {"r41": 0.29, "r63": 0.46}, "refractive_indices_for_light_polarised": {"across c": 2.819, "along c": 2.446}}, "ground_state": {"method": "r²SCAN+rVV10", "program": "dft", "energy_above_hull_meV_per_atom": 6, "magnetic_order": "none"}, "notes_on_the_results": {"notes": ["The electrons' response keeps r²SCAN's own gap, which is about 1.4 eV on its k-mesh, though a mesh can miss the band edges. The cell is clamped, as above its acoustic resonances, so the part that a piezoelectric strain adds is left out."]}, "run_times": {"this_property": ["r²SCAN DFPT Raman tensors and χ⁽²⁾ with their ground state (7 atoms, 4×4×4 k-mesh, 5×5×5 k-mesh for the density and further k-points of its own for the field's response): 66 s on 16 vCPUs (AMD EPYC).", "r²SCAN+rVV10 finite-difference Γ-point phonons with their ground state (7 atoms, 5×5×5 k-mesh): 2.0 min on 4 vCPUs (Intel Xeon Platinum 8488C).", "r²SCAN DFPT permittivity and Born charges with their ground state (7 atoms, 5×5×5 k-mesh, further k-points of its own for the field's response): 23 s on 4 vCPUs (AMD EPYC 9R45).", "Together these used 27 vCPU-minutes."]}}